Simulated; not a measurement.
{"material": "Hf0.5Zr0.5O2 with Mg on 6.25% of the cation sites and W on 6.25% of the cation sites, stress-free", "series": ["Hf0.5Zr0.5O2 with n Mg on cation sites and n W on cation sites, in a cell of 32 formula units, stress-free: the number n changes", "Fluorite oxides with 2 Mg on cation sites and 2 W on cation sites, in a cell of 32 formula units, stress-free: the host changes", "Hf0.5Zr0.5O2 with 2 X on cation sites and 2 W on cation sites, in a cell of 32 formula units, stress-free: the element X changes"], "method": "Plane-wave PAW DFT in our DFT code, with static nuclei, in a neutral periodic cell of 32 formula units, Hf14Zr14Mg2W2O64. Structures were searched with the learned potential PET-MAD, which also proposed the steps, and relaxed on r²SCAN+rVV10's forces at the k-point (¼, ¼, ¼). Values in r²SCAN, PBEsol and LDA are each relaxed again in that functional, on its own lattice, and HSE06's are single points on the r²SCAN+rVV10 structures. Energies, gaps and charges are taken on four k-points that include Γ, after a search for lower electronic states, which also tries spin in the main method, and in the others if the gap is narrow. A gap is between the last filled and the first empty level there, a defect's included. The smooth cutoff is centred at 570 eV, or 510 eV in HSE06. The cell's edges are free and its angles held, but for the monoclinic phase's own. The polar phase's long axis is a, its polar and spacer layers alternate along b, and its polar axis is c. Space groups are those of the pure oxides. Each phase was tested for a plateau by relaxing its atoms further, towards 0.001 eV/Å, and then its cell if they moved, and any fall of over 0.5 meV per formula unit was kept. The cations are in one fixed quasi-random arrangement. Coordinations are Hoppe's effective ones, with their weighted bond lengths. The search for the tetragonal phase leans against forms in which Hf and Zr lose their eighth bond, and of two searches for a sevenfold phase, one that keeps it whole is preferred to one that half collapses. Two cells' levels are lined up by the mean electrostatic potential at their O atoms. There is no vibrational, surface or interface energy.", "known_errors": ["The checks against measurements give mean differences, for r²SCAN+rVV10 unless another method is named. Our marks were set beforehand. A value's is in brackets, and changes between compositions or stresses have to be within 50% of their size, with 80% going the right way.", "The polar phase's lattice constants, against measured ones of HfO2 with Ce, Y or Zr and of ZrO2: 0.6% off on 16 values (mark 1%). This met our marks.", "The HSE06 gap, against a film of Hf0.5Zr0.5O2: 6% too high on 1 value (mark 10%). This met our marks.", "The tetragonal phase's energy over the monoclinic's at 0 K, against the heats of that change in hot HfO2 and ZrO2: 28% too high on 2 values (mark 30%); the change is 98% off. This missed our marks.", "Whether the dopants with which one lab found a high remanent polarisation (Y, La, Sr, Ba, Nd, Sm and Er) favour polar over monoclinic HfO2, at 6.25%, more than those with a low one (Al, Ga, In, Mg, Co and Ni): 42 of 42 pairs go the right way. This met our marks. The order within either group wasn't tested.", "Which way HfO2's phases move with more Y, Sr, Ba, Mg or Ce, against experiment: 5 of 6 go the right way. This met our marks. The wrong one is Mg's.", "Other dopants weren't checked, nor the effects of vacancies or strain.", "VASP's r²SCAN+rVV10 differs by 6% on 23 energies (of 36 meV per formula unit on average).", "In undoped crystals, on 33 energies (of 47 meV per formula unit on average), the differences from the RPA are 6% for r²SCAN+rVV10, 33% for r²SCAN, 13% for PBEsol, 35% for LDA and 50% for HSE06.", "A doped cell's stress-free phases are searched twice, the second time harder. So a lower form may remain.", "Another quasi-random arrangement of the dopants changed 84 energies between phases by 24% on average, and 28 meV per formula unit at most."], "doubts": ["Some of these results are doubtful; see the notes after them."], "energy_over_the_polar_phase_meV_per_formula_unit": {"monoclinic (P2₁/c)": {"r²SCAN+rVV10": -32.9, "r²SCAN": -48.6, "PBEsol": -49.9, "LDA": -38.3, "HSE06": -58.8, "methods_agree_on_the_sign": "yes"}, "antipolar orthorhombic (Pbca)": {"r²SCAN+rVV10": -10.6, "r²SCAN": -5.8, "PBEsol": -8.6, "LDA": -10.9, "HSE06": -2.8, "methods_agree_on_the_sign": "yes"}, "tetragonal (P4₂/nmc)": {"r²SCAN+rVV10": 25.5, "r²SCAN": 20.4, "PBEsol": 25.3, "LDA": 27.1, "HSE06": 15.2, "methods_agree_on_the_sign": "yes"}, "non-polar orthorhombic (Pbcn)": {"r²SCAN+rVV10": 54.8, "r²SCAN": 14.9, "PBEsol": 54.2, "HSE06": -9.1, "methods_agree_on_the_sign": "no among these, but there is no value in LDA"}}, "lowest_of_these": {"r²SCAN+rVV10": "monoclinic", "r²SCAN": "monoclinic", "PBEsol": "monoclinic", "LDA": "monoclinic", "HSE06": "monoclinic"}, "r²SCAN+rVV10_over_the_polar_phase_in_two_other_quasi_random_arrangements_searched_once_meV_per_formula_unit": [{"monoclinic": -43.7, "antipolar": -12.3, "tetragonal": -0.1}, {"monoclinic": -28.2, "antipolar": -13.6, "Pbcn": 43.4}], "changes": {"from": "Hf0.5Zr0.5O2, stress-free", "the monoclinic (P2₁/c) phase's energy over the polar phase's, in meV per formula unit": {"r²SCAN+rVV10": 6.0, "r²SCAN": 7.1, "PBEsol": 6.5, "LDA": 5.9, "HSE06": 6.8, "methods_agree_on_the_sign": "yes"}, "the antipolar orthorhombic (Pbca) phase's energy over the polar phase's, in meV per formula unit": {"r²SCAN+rVV10": 6.2, "r²SCAN": 7.2, "PBEsol": 5.4, "LDA": 5.0, "HSE06": 7.7, "methods_agree_on_the_sign": "yes"}, "the tetragonal (P4₂/nmc) phase's energy over the polar phase's, in meV per formula unit": {"r²SCAN+rVV10": -28.4, "r²SCAN": -36.0, "PBEsol": -25.2, "LDA": -12.1, "HSE06": -39.0, "methods_agree_on_the_sign": "yes"}, "the non-polar orthorhombic (Pbcn) phase's energy over the polar phase's, in meV per formula unit": {"r²SCAN+rVV10": -33.5, "r²SCAN": -31.6, "PBEsol": -31.3, "HSE06": -28.6, "methods_agree_on_the_sign": "yes among these, but there is no value in LDA"}, "the polar phase's gap, in eV": {"r²SCAN+rVV10": -1.66, "r²SCAN": -1.62, "PBEsol": -1.46, "LDA": -1.51, "HSE06": -1.74, "methods_agree_on_the_sign": "yes"}, "the polar phase's last filled and first empty levels, in eV": {"HSE06": [0.15, -1.59]}}, "phases": {"polar orthorhombic (Pca2₁)": {"search": "PET-MAD relaxed 51 starts, of which 51 kept this phase, and r²SCAN+rVV10 refined 2.", "r²SCAN+rVV10": {"a_b_c_A": [5.241, 5.015, 5.05], "volume_per_cation_site_A3": 33.19, "by_element": {"Mg": {"coordination": 6.1, "bond_A": 2.137, "bader_charge_e": 1.77}, "Hf": {"coordination": 6.6, "bond_A": 2.125, "bader_charge_e": 2.73}, "Zr": {"coordination": 6.6, "bond_A": 2.139, "bader_charge_e": 2.69}, "W": {"coordination": 6.3, "bond_A": 1.969, "bader_charge_e": 3.14}, "O": {"coordination": 3.3, "bond_A": 2.114, "bader_charge_e": -1.34}}, "mean_anion_shifts_from_fluorite_A": {"tetragonal_along_a": 0.36, "polar_along_c": 0.276, "antipolar_along_c": 0.283}, "rms_shift_from_the_pure_phase_A": 0.09}, "r²SCAN": {"a_b_c_A": [5.261, 5.028, 5.065]}, "PBEsol": {"a_b_c_A": [5.234, 5.013, 5.045]}, "LDA": {"a_b_c_A": [5.186, 4.974, 5.001]}, "gap_eV": {"r²SCAN+rVV10": 2.92, "r²SCAN": 2.96, "PBEsol": 2.57, "LDA": 2.54, "HSE06": 3.98}}, "monoclinic (P2₁/c)": {"search": "PET-MAD relaxed 51 starts, of which 51 kept this phase, and r²SCAN+rVV10 refined 2.", "r²SCAN+rVV10": {"a_b_c_A": [5.262, 5.095, 5.18], "angles_deg": [90.0, 90.0, 99.2], "volume_per_cation_site_A3": 34.27, "by_element": {"Mg": {"coordination": 5.6, "bond_A": 2.109, "bader_charge_e": 1.77}, "Hf": {"coordination": 6.6, "bond_A": 2.123, "bader_charge_e": 2.72}, "Zr": {"coordination": 6.6, "bond_A": 2.134, "bader_charge_e": 2.68}, "W": {"coordination": 6.4, "bond_A": 1.971, "bader_charge_e": 3.14}, "O": {"coordination": 3.3, "bond_A": 2.115, "bader_charge_e": -1.33}}}, "r²SCAN": {"a_b_c_A": [5.3, 5.118, 5.176], "angles_deg": [90.0, 90.0, 99.3]}, "PBEsol": {"a_b_c_A": [5.268, 5.098, 5.17], "angles_deg": [90.0, 90.0, 99.5]}, "LDA": {"a_b_c_A": [5.209, 5.052, 5.138], "angles_deg": [90.0, 90.0, 99.5]}, "gap_eV": {"r²SCAN+rVV10": 2.83, "r²SCAN": 2.83, "PBEsol": 2.46, "LDA": 2.46, "HSE06": 3.86}, "last_filled_and_first_empty_levels'_shifts_from_the_polar_phase_eV": {"HSE06": [0.01, -0.11]}}, "antipolar orthorhombic (Pbca)": {"search": "PET-MAD relaxed 51 starts, of which 51 kept this phase, and r²SCAN+rVV10 refined 2.", "r²SCAN+rVV10": {"a_b_c_A": [5.217, 4.991, 5.053], "volume_per_cation_site_A3": 32.89, "by_element": {"Mg": {"coordination": 6.4, "bond_A": 2.166, "bader_charge_e": 1.78}, "Hf": {"coordination": 6.8, "bond_A": 2.13, "bader_charge_e": 2.73}, "Zr": {"coordination": 6.7, "bond_A": 2.141, "bader_charge_e": 2.69}, "W": {"coordination": 6.6, "bond_A": 1.98, "bader_charge_e": 3.15}, "O": {"coordination": 3.3, "bond_A": 2.119, "bader_charge_e": -1.34}}}, "r²SCAN": {"a_b_c_A": [5.227, 5.005, 5.068]}, "PBEsol": {"a_b_c_A": [5.212, 4.988, 5.048]}, "LDA": {"a_b_c_A": [5.172, 4.947, 5.004]}, "gap_eV": {"r²SCAN+rVV10": 2.94, "r²SCAN": 2.95, "PBEsol": 2.59, "LDA": 2.57, "HSE06": 3.99}, "last_filled_and_first_empty_levels'_shifts_from_the_polar_phase_eV": {"HSE06": [-0.1, -0.09]}}, "tetragonal (P4₂/nmc)": {"search": "PET-MAD relaxed 59 starts, of which 59 kept this phase, and r²SCAN+rVV10 refined 6.", "r²SCAN+rVV10": {"a_b_c_A": [5.24, 5.064, 5.055], "volume_per_cation_site_A3": 33.53, "by_element": {"Mg": {"coordination": 5.4, "bond_A": 2.109, "bader_charge_e": 1.77}, "Hf": {"coordination": 6.4, "bond_A": 2.126, "bader_charge_e": 2.73}, "Zr": {"coordination": 6.4, "bond_A": 2.135, "bader_charge_e": 2.69}, "W": {"coordination": 5.1, "bond_A": 1.881, "bader_charge_e": 3.14}, "O": {"coordination": 3.1, "bond_A": 2.1, "bader_charge_e": -1.34}}, "rms_shift_from_the_pure_phase_A": 0.25, "share_of_Hf_and_Zr_with_eight_bonds_of_those_that_vacancies_allow": 0.57}, "r²SCAN": {"a_b_c_A": [5.273, 5.073, 5.067]}, "PBEsol": {"a_b_c_A": [5.228, 5.06, 5.051]}, "LDA": {"a_b_c_A": [5.146, 5.019, 5.01]}, "gap_eV": {"r²SCAN+rVV10": 3.32, "r²SCAN": 3.38, "PBEsol": 2.94, "LDA": 2.77, "HSE06": 4.38}, "last_filled_and_first_empty_levels'_shifts_from_the_polar_phase_eV": {"HSE06": [-0.15, 0.24]}}, "non-polar orthorhombic (Pbcn)": {"search": "PET-MAD relaxed 51 starts, of which 51 kept this phase, and r²SCAN+rVV10 refined 2.", "r²SCAN+rVV10": {"a_b_c_A": [5.677, 4.922, 5.187], "volume_per_cation_site_A3": 36.23, "by_element": {"Mg": {"coordination": 5.9, "bond_A": 2.105, "bader_charge_e": 1.77}, "Hf": {"coordination": 5.7, "bond_A": 2.073, "bader_charge_e": 2.73}, "Zr": {"coordination": 5.7, "bond_A": 2.091, "bader_charge_e": 2.7}, "W": {"coordination": 5.6, "bond_A": 1.908, "bader_charge_e": 3.17}, "O": {"coordination": 2.8, "bond_A": 2.064, "bader_charge_e": -1.34}}}, "r²SCAN": {"a_b_c_A": [5.726, 4.915, 5.213]}, "PBEsol": {"a_b_c_A": [5.693, 4.912, 5.188]}, "gap_eV": {"r²SCAN+rVV10": 3.3, "r²SCAN": 3.32, "PBEsol": 2.96, "HSE06": 4.33}, "last_filled_and_first_empty_levels'_shifts_from_the_polar_phase_eV": {"HSE06": [-0.3, 0.05]}}}, "r²SCAN+rVV10_structure_of_the_polar_phase": {"cell_A": [[10.483, 0.0, 0.0], [0.0, 10.031, 0.0], [0.0, 0.0, 10.1]], "fractional_positions": {"Mg": "0.0174 0.0053 0.0074; 0.5265 0.4962 0.5083", "Hf": "0.0186 0.0110 0.4973; 0.9857 0.2360 0.7496; 0.0120 0.5090 0.5011; 0.9826 0.7471 0.2540; 0.2708 0.2435 0.4971; 0.2635 0.7418 0.5010; 0.4879 0.2471 0.2588; 0.4850 0.2404 0.7494; 0.5162 0.5071 0.9980; 0.4861 0.7379 0.2502; 0.7386 0.0112 0.7563; 0.7678 0.2404 0.0007; 0.7668 0.2418 0.5011; 0.7710 0.7485 0.0019", "Zr": "0.9835 0.2381 0.2468; 0.0114 0.5093 0.0002; 0.9798 0.7479 0.7557; 0.2327 0.0104 0.2439; 0.2307 0.0097 0.7509; 0.2610 0.2378 0.9928; 0.2322 0.5048 0.7499; 0.2670 0.7480 0.9930; 0.5136 0.0089 0.0033; 0.5136 0.0079 0.4941; 0.7368 0.0121 0.2466; 0.7306 0.5101 0.2531; 0.7327 0.5046 0.7485; 0.7617 0.7408 0.4989", "W": "0.2314 0.5127 0.2491; 0.4848 0.7328 0.7412", "O": "0.1342 0.1532 0.1266; 0.1203 0.1466 0.3746; 0.1330 0.1447 0.6217; 0.1224 0.1496 0.8701; 0.0711 0.4220 0.1922; 0.1880 0.4171 0.4177; 0.0667 0.4075 0.6770; 0.1844 0.4148 0.9334; 0.1460 0.6404 0.1333; 0.1129 0.6424 0.3740; 0.1369 0.6404 0.6240; 0.1138 0.6447 0.8785; 0.0711 0.9076 0.1860; 0.1863 0.9095 0.4307; 0.0708 0.9062 0.6726; 0.1848 0.9102 0.9262; 0.3836 0.1222 0.1267; 0.3682 0.1034 0.3741; 0.3834 0.1024 0.6243; 0.3687 0.1022 0.8754; 0.3092 0.3615 0.1903; 0.4325 0.3383 0.4316; 0.3157 0.3383 0.6790; 0.4299 0.3420 0.9285; 0.3790 0.5985 0.1252; 0.3456 0.6101 0.3614; 0.3954 0.6119 0.6224; 0.3705 0.6101 0.8663; 0.3267 0.8476 0.1656; 0.4323 0.8354 0.4293; 0.3229 0.8291 0.6877; 0.4404 0.8351 0.9139; 0.6335 0.1474 0.1257; 0.6178 0.1454 0.3750; 0.6335 0.1343 0.6268; 0.6140 0.1462 0.8770; 0.5635 0.4103 0.1760; 0.6866 0.4048 0.4258; 0.5701 0.4053 0.6878; 0.6842 0.4149 0.9344; 0.6304 0.6465 0.1201; 0.6146 0.6458 0.3747; 0.6270 0.6518 0.6324; 0.6055 0.6515 0.8677; 0.5657 0.9110 0.1845; 0.6830 0.9128 0.4348; 0.5579 0.8908 0.6880; 0.6829 0.9150 0.9355; 0.8816 0.1062 0.1226; 0.8690 0.1069 0.3744; 0.8860 0.1013 0.6241; 0.8615 0.1147 0.8696; 0.8223 0.3460 0.1760; 0.9370 0.3380 0.4331; 0.8179 0.3376 0.6789; 0.9361 0.3418 0.9291; 0.8882 0.6124 0.1265; 0.8661 0.6047 0.3770; 0.8817 0.6056 0.6261; 0.8607 0.6063 0.8778; 0.8144 0.8386 0.1841; 0.9324 0.8407 0.4315; 0.8115 0.8414 0.6818; 0.9297 0.8436 0.9280"}}, "notes_on_the_results": {"doubts": ["The cell that is listed as tetragonal is so only on average. It has distorted with the cell's own period, and only 57% of the Hf and Zr that could have eight bonds keep them. An undistorted tetragonal phase would lie higher.", "In LDA, the Pbcn phase relaxed to a structure nearer to the polar phase. It ended 0.09 Å rms from the pure polar phase, with 0 atoms over 0.7 Å from its sites, and 2% of the way to another variant of it."]}, "run_times": ["one phase's search with PET-MAD, and its r²SCAN+rVV10 relaxations in our DFT code, 20 runs (96 atoms): 122 to 584 s each on 8 vCPUs (AMD EPYC, AMD EPYC 9755, Intel Xeon, Intel Xeon 6975P-C).", "tighter r²SCAN+rVV10 relaxations of the phases in our DFT code, 13 runs (96 atoms): 53 to 89 s each on 8 vCPUs (AMD EPYC 9755).", "r²SCAN+rVV10 single points in our DFT code, with a search for lower electronic states and Bader charges (96 atoms): 1,768 s on 8 vCPUs (AMD EPYC 9755).", "the phases, bands and saddle relaxed again in r²SCAN, in our DFT code, with steps from PET-MAD (96 atoms): 2,479 s on 8 vCPUs (AMD EPYC 9755).", "tighter r²SCAN relaxations of the phases in our DFT code (96 atoms): 300 s on 8 vCPUs (AMD EPYC 9755).", "r²SCAN single points in our DFT code, with a search for lower electronic states (96 atoms): 1,097 s on 8 vCPUs (AMD EPYC 9755).", "the phases, bands and saddle relaxed again in PBEsol, in our DFT code, with steps from PET-MAD (96 atoms): 1,776 s on 8 vCPUs (AMD EPYC 9755).", "tighter PBEsol relaxations of the phases in our DFT code (96 atoms): 246 s on 8 vCPUs (AMD EPYC 9755).", "PBEsol single points in our DFT code, with a search for lower electronic states (96 atoms): 236 s on 8 vCPUs (AMD EPYC 9755).", "the phases, bands and saddle relaxed again in LDA, in our DFT code, with steps from PET-MAD (96 atoms): 2,567 s on 8 vCPUs (AMD EPYC 9755).", "tighter LDA relaxations of the phases in our DFT code (96 atoms): 234 s on 8 vCPUs (AMD EPYC 9755).", "LDA single points in our DFT code, with a search for lower electronic states (96 atoms): 174 s on 8 vCPUs (AMD EPYC 9755).", "HSE06 single points in our DFT code, with a search for lower electronic states, 2 runs (96 atoms): 77 to 86 s each on one H100.", "r²SCAN+rVV10 single points in our DFT code, with a search for lower electronic states, 3 runs (96 atoms): 231 to 312 s each on 8 vCPUs (AMD EPYC 9755)."]}